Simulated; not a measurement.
{"formula": "TaN", "space_group": "Fm-3m", "property": "cell", "units": {"volume": "Å³ per atom", "a": "Å"}, "notes": ["A calculated cell leaves out zero-point and thermal expansion, unless its method names them.", "The starting structure is a calculated one from the Materials Project, with 2 atoms in the primitive cell.", "A method without structure_from relaxed the crystal itself. Its time sums all of its runs on this crystal, with any search of magnetic orders. A method with structure_from starts from that ground state, whose runs its time leaves out, and so does one with relaxed_again_from, which then relaxes the crystal by its own method. Runs on elements and free atoms, which many crystals share, are mostly left out too. Machines differ, so like runs' times can differ severalfold. K-points are counted before symmetry."], "calculated": {"learned potentials": [{"method": "MACE-MPA-0 (a learned potential that was trained on PBE), at its own relaxed structure and not DFT's", "program": "UPET 0.3.1; MACE 0.3.16; ASE 3.30", "calculation": "a look by learned potentials", "values": {"volume": 11.0}, "vCPU_hours": 0.15, "longest_run": "The learned potentials MACE-MPA-0, PET-MAD, PET-OMat and PET-OMATPES, relaxation in each (22 atoms): 21 s on 4 vCPUs (AMD EPYC)", "time_is_shared_with": ["PET-MAD", "PET-OMATPES", "PET-OMat"]}, {"method": "PET-MAD (a learned potential that was trained on r²SCAN), at its own relaxed structure and not DFT's", "program": "UPET 0.3.1; MACE 0.3.16; ASE 3.30", "calculation": "a look by learned potentials", "values": {"volume": 10.61}, "vCPU_hours": 0.15, "longest_run": "The learned potentials MACE-MPA-0, PET-MAD, PET-OMat and PET-OMATPES, relaxation in each (22 atoms): 21 s on 4 vCPUs (AMD EPYC)", "time_is_shared_with": ["PET-OMATPES", "PET-OMat", "MACE-MPA-0"]}, {"method": "PET-OMat (a learned potential that was trained on PBE), at its own relaxed structure and not DFT's", "program": "UPET 0.3.1; MACE 0.3.16; ASE 3.30", "calculation": "a look by learned potentials", "values": {"volume": 10.78}, "vCPU_hours": 0.15, "longest_run": "The learned potentials MACE-MPA-0, PET-MAD, PET-OMat and PET-OMATPES, relaxation in each (22 atoms): 21 s on 4 vCPUs (AMD EPYC)", "time_is_shared_with": ["PET-MAD", "PET-OMATPES", "MACE-MPA-0"]}, {"method": "PET-OMATPES (a learned potential that was trained on r²SCAN), at its own relaxed structure and not DFT's", "program": "UPET 0.3.1; MACE 0.3.16; ASE 3.30", "calculation": "a look by learned potentials", "values": {"volume": 10.68}, "vCPU_hours": 0.15, "longest_run": "The learned potentials MACE-MPA-0, PET-MAD, PET-OMat and PET-OMATPES, relaxation in each (22 atoms): 21 s on 4 vCPUs (AMD EPYC)", "time_is_shared_with": ["PET-MAD", "PET-OMat", "MACE-MPA-0"]}], "the local density approximation": [{"method": "LDA", "program": "our DFT code", "values": {"volume": 10.28, "a": 4.348}, "vCPU_hours": 0.024, "longest_run": "Our DFT code, LDA relaxation (2 atoms, 22×22×22 k-mesh, 4 steps): 8 s on 4 vCPUs (Intel Xeon)"}], "GGAs": [{"method": "AM05", "program": "VASP 6.6.1", "values": {"volume": 10.42, "a": 4.369}}, {"method": "BLYP", "program": "our DFT code", "values": {"volume": 11.17, "a": 4.47}, "vCPU_hours": 0.024, "longest_run": "Our DFT code, BLYP relaxation (2 atoms, 16×16×16 k-mesh, 7 steps): 8 s on 4 vCPUs (Intel Xeon)"}, {"method": "PBE", "program": "VASP 6.6.1", "values": {"volume": 10.78, "a": 4.418}}, {"method": "PBE", "program": "our DFT code", "values": {"volume": 10.77, "a": 4.417}, "vCPU_hours": 0.024, "longest_run": "Our DFT code, PBE relaxation (2 atoms, 21×21×21 k-mesh, 4 steps): 8 s on 4 vCPUs (Intel Xeon)"}, {"method": "PBEsol", "program": "our DFT code", "values": {"volume": 10.47, "a": 4.376}, "vCPU_hours": 0.024, "longest_run": "Our DFT code, PBEsol relaxation (2 atoms, 21×21×21 k-mesh, 4 steps): 8 s on 4 vCPUs (Intel Xeon)"}, {"method": "PBEsol", "program": "VASP 6.6.1", "values": {"volume": 10.48, "a": 4.377}}, {"method": "revPBE", "program": "our DFT code", "values": {"volume": 10.88, "a": 4.432}, "vCPU_hours": 0.022, "longest_run": "Our DFT code, revPBE relaxation (2 atoms, 21×21×21 k-mesh, 4 steps): 6 s on 4 vCPUs (Intel Xeon)"}, {"method": "RPBE", "program": "our DFT code", "values": {"volume": 10.93, "a": 4.438}, "vCPU_hours": 0.024, "longest_run": "Our DFT code, RPBE relaxation (2 atoms, 21×21×21 k-mesh, 4 steps): 8 s on 4 vCPUs (Intel Xeon)"}], "GGAs with dispersion forces": [{"method": "BEEF-vdW", "program": "VASP 6.6.1", "values": {"volume": 10.8, "a": 4.421}}, {"method": "optB86b-vdW", "program": "VASP 6.6.1", "values": {"volume": 10.64, "a": 4.399}}, {"method": "optB88-vdW", "program": "VASP 6.6.1", "values": {"volume": 10.78, "a": 4.419}}, {"method": "PBE+D3", "program": "our DFT code", "values": {"volume": 10.54, "a": 4.385}, "vCPU_hours": 0.019, "longest_run": "Our DFT code, PBE+D3 relaxation (2 atoms, 21×21×21 k-mesh, 4 steps): 5 s on 4 vCPUs (Intel Xeon)"}, {"method": "rev-vdW-DF2", "program": "VASP 6.6.1", "values": {"volume": 10.65, "a": 4.401}}, {"method": "revPBE+D3", "program": "our DFT code", "values": {"volume": 10.44, "a": 4.371}, "vCPU_hours": 0.027, "longest_run": "Our DFT code, revPBE+D3 relaxation (2 atoms, 21×21×21 k-mesh, 4 steps): 8 s on 4 vCPUs (Intel Xeon)"}, {"method": "rVV10", "program": "VASP 6.6.1", "values": {"volume": 11.06, "a": 4.456}}, {"method": "vdW-DF-cx", "program": "VASP 6.6.1", "values": {"volume": 10.54, "a": 4.386}}, {"method": "vdW-DF2", "program": "VASP 6.6.1", "values": {"volume": 11.48, "a": 4.511}}, {"method": "vdW-DF3-opt2", "program": "VASP 6.6.1", "values": {"volume": 10.63, "a": 4.397}}], "meta-GGAs": [{"method": "LAK", "program": "VASP 6.6.1", "values": {"volume": 10.84, "a": 4.426}}, {"method": "MS2", "program": "VASP 6.6.1", "values": {"volume": 10.49, "a": 4.379}}, {"method": "OFR2", "program": "VASP 6.6.1", "values": {"volume": 10.56, "a": 4.388}}, {"method": "revTPSS", "program": "VASP 6.6.1", "values": {"volume": 10.58, "a": 4.391}}, {"method": "r²SCAN", "program": "our DFT code", "values": {"volume": 10.62, "a": 4.396}, "vCPU_hours": 0.052, "longest_run": "Our DFT code, r²SCAN relaxation (2 atoms, 21×21×21 k-mesh, 4 steps): 22 s on 4 vCPUs (Intel Xeon)"}, {"method": "r²SCAN", "program": "VASP 6.6.1", "values": {"volume": 10.62, "a": 4.396}}, {"method": "r²SCAN", "program": "ABINIT 10.8.3", "values": {"volume": 10.64, "a": 4.399}}, {"method": "r²SCAN+D3", "program": "our DFT code", "values": {"volume": 10.52, "a": 4.382}, "vCPU_hours": 0.032, "longest_run": "Our DFT code, r²SCAN+D3 relaxation (2 atoms, 21×21×21 k-mesh, 4 steps): 10 s on 4 vCPUs (Intel Xeon)"}, {"method": "r²SCAN+D4", "program": "our DFT code", "values": {"volume": 10.57, "a": 4.389}, "vCPU_hours": 0.03, "longest_run": "Our DFT code, r²SCAN+D4 relaxation (2 atoms, 21×21×21 k-mesh, 4 steps): 8 s on 4 vCPUs (Intel Xeon)"}, {"method": "r²SCAN+rVV10", "program": "our DFT code", "values": {"volume": 10.56, "a": 4.387}, "vCPU_hours": 0.046, "longest_run": "Our DFT code, r²SCAN+rVV10 relaxation (2 atoms, 21×21×21 k-mesh, 4 steps): 12 s on 4 vCPUs (Intel Xeon)"}, {"method": "r²SCAN-L", "program": "VASP 6.6.1", "values": {"volume": 10.75, "a": 4.414}}, {"method": "SCAN", "program": "VASP 6.6.1", "values": {"volume": 10.49, "a": 4.378}}], "hybrid functionals": [{"method": "B3LYP", "program": "our DFT code", "values": {"volume": 10.86, "a": 4.428}, "vCPU_hours": 0.75, "longest_run": "Our DFT code, B3LYP relaxation (2 atoms, 2,000 k-points, 5 steps): 63 s on 16 vCPUs (AMD EPYC)"}, {"method": "HSE06", "program": "our DFT code", "values": {"volume": 10.51, "a": 4.381}, "vCPU_hours": 0.97, "longest_run": "Our DFT code, HSE06 relaxation (2 atoms, 2,000 k-points, 4 steps): 98 s on 16 vCPUs (AMD EPYC)"}, {"method": "HSE06", "program": "VASP 6.6.1", "values": {"volume": 10.46, "a": 4.374}}, {"method": "HSE06+D3", "program": "our DFT code", "values": {"volume": 10.21, "a": 4.34}, "vCPU_hours": 0.92, "longest_run": "Our DFT code, HSE06+D3 relaxation (2 atoms, 13×13×13 k-mesh, 5 steps): 63 s on 16 vCPUs (AMD EPYC)"}, {"method": "HSEsol", "program": "our DFT code", "values": {"volume": 10.33, "a": 4.356}, "vCPU_hours": 0.76, "longest_run": "Our DFT code, HSEsol relaxation (2 atoms, 2,000 k-points, 5 steps): 56 s on 16 vCPUs (AMD EPYC)"}, {"method": "PBE0", "program": "our DFT code", "values": {"volume": 10.51, "a": 4.381}, "vCPU_hours": 0.76, "longest_run": "Our DFT code, PBE0 relaxation (2 atoms, 2,000 k-points, 4 steps): 69 s on 16 vCPUs (AMD EPYC)"}, {"method": "r²SCAN0", "program": "our DFT code", "values": {"volume": 10.45, "a": 4.372}, "vCPU_hours": 0.67, "longest_run": "Our DFT code, r²SCAN0 relaxation (2 atoms, 2,000 k-points, 4 steps): 44 s on 16 vCPUs (AMD EPYC)"}, {"method": "r²SCANh", "program": "our DFT code", "values": {"volume": 10.55, "a": 4.386}, "vCPU_hours": 0.78, "longest_run": "Our DFT code, r²SCANh single point (2 atoms, 2,000 k-points, spin-polarised): 54 s on 16 vCPUs (Intel Xeon)"}]}}